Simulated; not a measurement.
{"formula": "Ba8IrAgAu2", "space_group": "P2/m", "property": "Mössbauer parameters", "of": {"nucleus": "197Au"}, "method": {"name": "r²SCAN", "program": "dft", "known_error": "Those of linear gold(I) were 11 to 38% too small, and those of square-planar gold(III) up to 1.9 mm/s off, most of all where the measured one is near zero."}, "notes": ["Spin–orbit coupling is left out, which can move the gradients at and beside Ir and Au. In our tests it moved some heavy elements' by next to nothing, and Bi's in Bi₂Se₃ by over half.", "The line was fitted to shifts from −1.47 to +2.45 mm/s, so one outside that range may be further off."], "values": {"sites": {"Au": {"isomer_shift_mm_per_s": null, "quadrupole_splitting_mm_per_s": 0.75, "Vzz_1e21_V_per_m2": 6.89, "asymmetry": 0.43, "Vzz_axis": "along b"}}}, "structure": {"cell": {"a": 7.662, "b": 9.625, "c": 7.752, "beta": 90.09}, "sites": [["Ba", "2m", 0.2723, 0, 0.7065], ["Ba", "2n", 0.2942, 0.5, 0.6835], ["Ba", "4o", 0.2052, 0.2293, 0.1847], ["Ir", "1a", 0, 0, 0], ["Ag", "1b", 0, 0.5, 0], ["Au", "2l", 0.5, 0.2443, 0.5]], "relaxed_in": "r²SCAN", "starting_structure": "a calculated one from the Alexandria database"}, "ground_state": {"method": "r²SCAN", "program": "dft", "energy_above_hull_meV_per_atom": null, "magnetic_order": "none"}, "notes_on_the_results": {"notes": ["The parameters are for atoms at rest. Velocities are for the γ ray of 77.3 keV. The splitting has the sign of eQVzz, for the ground level's tabulated quadrupole moment Q of +547 mb (Stone, IAEA, INDC(NDS)-0833, 2021).", "At Au the isomer shift comes out as +8.57 mm/s.", "By Löwdin's projections in the DFT code, Au's d orbitals hold 9.71 electrons, and dxy + dx²−y² − (dxz + dyz)/2 − dz² is 0.00, with z along the axis of Vzz. These counts move charge from anions to cations, so they compare only between sites with like neighbours, and to about 0.03 electron. A positive imbalance makes Vzz more positive, but uneven p orbitals, which aren't counted, often outweigh it.", "The isomer shift is against a source in Pt, from the density at the nucleus by a straight line that is fitted to the measured shifts of 12 sites. It misses those by nearly a fifth of their range, so the shift isn't given as a value.", "The remaining notes are on the crystal's structure and ground state.", "We don't give the energy above the hull, which is in doubt."]}, "run_times": {"this_property": ["r²SCAN single point with electric field gradients (12 atoms, 320 k-points): 2.4 min on 4 vCPUs (Intel Xeon).", "r²SCAN single point with electric field gradients on a coarser k-mesh as a check (12 atoms, 160 k-points): 48 s on 4 vCPUs (Intel Xeon).", "r²SCAN single point (12 atoms, 160 k-points): 32 s on 16 vCPUs (Intel Xeon).", "Together these used 21 vCPU-minutes."]}}